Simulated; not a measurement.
{"formula": "LiWCl6", "space_group": "P1", "property": "relaxed structure and formation energy", "method": {"name": "r²SCAN+U+rVV10 (U = 3 eV on W)", "program": "dft", "known_error": "On oxides and halides with a U in our tests, it missed measured formation enthalpies by 0.03 eV per atom and volumes by 2% on average. Its competing phases and elements may have used any of our builds. Put on one zero, their energies agreed within 0.13 meV per atom in nine of ten, but about one magnetic run in fifty ended in another state."}, "notes": ["A learned potential took the relaxation's first steps, and DFT finished it. No distortion of lower symmetry was looked for, except any that an order of spins or orbitals brings, so the crystal may be unstable against one.", "The values with spin–orbit coupling rest on a further run, with no atom moved and the spins started along c. All the others leave it out.", "The hull is built from a list of measured and predicted phases of these elements, in the same method. Most of those were relaxed by a learned potential and then loosely by DFT, which in a few left the potential's cell as it was.", "The energies of the metals with a U, and of O₂, F₂ and Cl₂, each have a shift that is fitted to measured formation enthalpies.", "A label such as Li1 counts that element's sites, in the structure's order.", "The formation energy is relative to bcc Li, W's fitted energy and Cl₂'s fitted energy.", "The formation energy isn't corrected for spin–orbit coupling.", "The magnetic orders were compared without spin–orbit coupling, which is strong on W, and can change which is lowest.", "r²SCAN+U+rVV10 can choose the wrong magnetic order, or give one to a crystal that really has none.", "A U can give moments to a compound with one d electron that really has none, as it does the metal SrVO₃, and VO₂, whose ions really pair.", "With a U, an order of the d orbitals can distort a crystal far more than it really does."], "caution": "Some of these results are doubtful; see the notes after them.", "structure": {"cell": {"a": 9.11, "b": 9.119, "c": 9.122, "alpha": 84.92, "beta": 85.06, "gamma": 85.02}, "sites": [["Li", "1a", 0, 0, 0], ["Li", "1a", 0.001, 0.4988, 0.5034], ["Li", "1a", 0.5013, 0.4984, 0.9988], ["Li", "1a", 0.8373, 0.3335, 0.8373], ["W", "1a", 0.1697, 0.6642, 0.17], ["W", "1a", 0.1837, 0.1577, 0.6628], ["W", "1a", 0.662, 0.1584, 0.1841], ["W", "1a", 0.6627, 0.6799, 0.6627], ["Cl", "1a", 0.089, 0.4317, 0.246], ["Cl", "1a", 0.0922, 0.2417, 0.9022], ["Cl", "1a", 0.098, 0.9259, 0.7473], ["Cl", "1a", 0.0997, 0.7358, 0.4097], ["Cl", "1a", 0.2355, 0.0856, 0.4328], ["Cl", "1a", 0.2413, 0.9018, 0.0972], ["Cl", "1a", 0.2464, 0.5805, 0.9364], ["Cl", "1a", 0.251, 0.3985, 0.5888], ["Cl", "1a", 0.4048, 0.0955, 0.7546], ["Cl", "1a", 0.4064, 0.5923, 0.2429], ["Cl", "1a", 0.4299, 0.2429, 0.0992], ["Cl", "1a", 0.432, 0.7319, 0.5916], ["Cl", "1a", 0.5893, 0.9283, 0.2362], ["Cl", "1a", 0.5901, 0.7468, 0.9036], ["Cl", "1a", 0.5947, 0.4316, 0.7456], ["Cl", "1a", 0.6004, 0.2492, 0.4053], ["Cl", "1a", 0.7444, 0.0908, 0.9361], ["Cl", "1a", 0.7459, 0.5945, 0.4309], ["Cl", "1a", 0.7466, 0.3979, 0.093], ["Cl", "1a", 0.7544, 0.9009, 0.5999], ["Cl", "1a", 0.9023, 0.5882, 0.747], ["Cl", "1a", 0.9034, 0.0842, 0.2504], ["Cl", "1a", 0.9356, 0.2412, 0.5948], ["Cl", "1a", 0.9372, 0.7431, 0.0887]], "relaxed_in": "r²SCAN+U+rVV10 (U = 3 eV on W)", "before_relaxation": {"source": "a measured one from the Crystallography Open Database", "space_group": "R3", "cell": {"a": 12.457, "c": 17.308}, "sites": [["Li", "3a", 0, 0, 0], ["Li", "9b", 0.0003, 0.5017, 0.3183], ["W", "3a", 0, 0, 0.6487], ["W", "9b", 0.1735, 0.8253, 0.9811], ["Cl", "9b", 0.0012, 0.8463, 0.7251], ["Cl", "9b", 0.0056, 0.1579, 0.5675], ["Cl", "9b", 0.0077, 0.6523, 0.5672], ["Cl", "9b", 0.0103, 0.1741, 0.9034], ["Cl", "9b", 0.0182, 0.8351, 0.0558], ["Cl", "9b", 0.0214, 0.3402, 0.0582], ["Cl", "9b", 0.1696, 0.1558, 0.3933], ["Cl", "9b", 0.1765, 0.4876, 0.899]]}}, "values": {"formation_energy_eV_per_atom": -1.238, "energy_above_hull_meV_per_atom": 0, "band_gap_eV": 1.22, "gap_is_direct": false, "least_direct_gap_eV": 1.25, "density_g_per_cm3": 3.58, "volume_Å3_per_atom": 23.43, "magnetic_order": "ferrimagnetic", "kind_of_order_is_decided_in_this_method": false, "net_moment_μB_per_formula_unit": 0.5, "band_gap_with_spin_orbit_eV": 1.18, "dimensions_of_bonding": 2, "is_polar": true, "nearest_neighbours_Å": {"W–Cl": 2.25, "Li–Cl": 2.47}, "neighbours": {"Li1, Li2, Li3 and Li4": "6 Cl at 2.47 to 2.54 Å [LiCl₆ octahedron, angles 81 to 97°]", "W1, W2, W3 and W4": "6 Cl at 2.25 to 2.44 Å [WCl₆ octahedron, angles 84 to 100°]", "Cl1, Cl3, Cl4, Cl6, Cl7, Cl8, Cl10, Cl11, Cl14, Cl18, Cl22 and Cl24": "1 W at 2.33 to 2.36 Å and 1 Li at 2.47 to 2.54 Å", "Cl2, Cl15, Cl17, Cl19, Cl21 and Cl23": "1 W at 2.43 to 2.44 Å and 2 Li at 2.49 to 2.53 Å", "Cl5, Cl9, Cl12, Cl13, Cl16 and Cl20": "1 W at 2.25 to 2.26 Å"}, "shortest_distances_of_other_pairs_Å": {"Li–Li": 3.53, "Li–W": 3.56}, "lowest_mixture_of_other_formulas": [{"formula": "WCl5", "space_group": "P-1", "share_of_atoms": 0.75, "formation_energy_eV_per_atom": -0.957, "structure_is_by_analogy": true}, {"formula": "LiCl", "space_group": "Fm-3m", "share_of_atoms": 0.25, "formation_energy_eV_per_atom": -2.07, "structure_is_from": "the Materials Project"}], "energy_above_that_mixture_meV_per_atom": -2}, "measured": ["Measured at an unlisted temperature, in space group R3: a = 12.457 Å and c = 17.308 Å (Weisser et al., Zeitschrift für Kristallographie - New Crystal Structures 223, 5, 2008; COD 8102982). The relaxed volume is 3.3% smaller. The relaxed crystal is less symmetric than the measured one: its cell's shape differs by strains of up to 0.1%, and its atoms are displaced by up to 0.35 Å.", "Measured on LiWCl6 (R3): volume 24.23 Å³/atom (293 K, diffraction)."], "notes_on_the_results": {"notes": ["The lowest orders lie so close that the rougher and the final runs rank them differently, so the kind of order isn't decided.", "The crystal's structure is within 0.1 Å of space group R3.", "The crystal's relaxation began in space group R3 with 32 atoms in the primitive cell, and didn't keep that symmetry.", "Through their 6 Cl, Li1 to Li3 each share edges with 1 Li and 3 W. Through its 6 Cl, Li4 shares edges with 3 Li and 3 W. Through its 6 Cl, each W shares edges with 3 Li.", "The strongest bonds, judged by their lengths, form layers, and the shortest contact between those is Cl–Cl at 3.54 Å.", "Without a learned potential's first steps, DFT ends in a similar structure, which isn't clearly lower.", "Learned potentials relaxed some other structures of this formula and put them higher, and DFT didn't calculate them, so one may still be lower. The nearest is in space group C2/c, and is estimated to lie about 45 meV per atom higher.", "The relaxed crystal is itself among the listed phases, and the Materials Project or the COD lists a sample in its space group.", "Occupations of the d shells' natural orbitals, out of 1 for each spin, with U = 3 eV on W: W1, majority 0.98, 0.46, 0.44, 0.32, 0.31 and minority 0.43 × 2, 0.27, 0.26, 0.21; W3, majority 0.98, 0.45, 0.44, 0.32 × 2 and minority 0.42 × 2, 0.27 × 2, 0.21; W4, majority 0.98, 0.45, 0.44, 0.32 × 2 and minority 0.42 × 2, 0.27 × 2, 0.21; W2, majority 0.98, 0.45, 0.44, 0.32 × 2 and minority 0.42 × 2, 0.28, 0.27, 0.21.", "The electrons with a U may settle in several states, and this is the lowest that a search found in this cell. The orbitals with a U have less symmetry than the starting structure, and the atoms were free to follow.", "The band gap is indirect, from a point near k = (−0.1, 0.27, 0.31) to Γ. At their nearest, the two edges' k-points lie 0.29 Å⁻¹ apart. Both edges of the gap belong to the majority spin. The least direct gap within one spin lies at Γ. Here k is in the reciprocal axes of the conventional cell.", "The gap in r²SCAN+U+rVV10 may be too narrow, but a U on Mo or W can also open a gap in a crystal that is really a metal."]}, "run_times": {"relaxation_and_ground_state": ["The learned potential PET-MAD, first guess at the structure, which DFT may not use (32 atoms): 13 s on 4 vCPUs (AMD EPYC).", "r²SCAN+U+rVV10 single point, 5 runs (32 atoms, 3×3×3 k-mesh): from 17 s (light settings) to 5.4 min (spin-polarised) on 16 vCPUs (AMD EPYC), summing to 11 min.", "r²SCAN+U+rVV10 search for the lowest filling of the orbitals, 2 runs (32 atoms, 4 k-points, spin-polarised, light settings): 17 to 29 min each on 4 vCPUs (AMD EPYC).", "r²SCAN+U+rVV10 search for the lowest filling of the orbitals, 3 runs (32 atoms, 4 k-points, spin-polarised, light settings): 42 s to 9.1 min each on 16 vCPUs (AMD EPYC), summing to 13 min.", "r²SCAN+U+rVV10 single point, 59 runs: from 12 s (32 atoms, 8 k-points, spin-polarised, light settings) to 1.9 min (32 atoms, 3×3×3 k-mesh, spin-polarised) on 16 vCPUs (AMD EPYC), summing to 41 min.", "r²SCAN+U+rVV10 relaxation, 14 runs (spin-polarised): from 49 s (32 atoms, 54 k-points, 2 steps) to 11 min (64 atoms, 32 k-points, 6 steps) on 16 vCPUs (AMD EPYC), summing to 52 min.", "r²SCAN+U+rVV10 single point with band energies, 4 runs (32 atoms, spin-polarised): from 40 s (12 k-points, bands at 17 k-points) to 3.1 min (4×4×4 k-mesh, bands at 95 k-points) on 16 vCPUs (AMD EPYC), summing to 7.7 min.", "r²SCAN+U+rVV10+SOC single point with band energies (32 atoms, 12 k-points, bands at 17 k-points): 13 min on 16 vCPUs (AMD EPYC).", "Together these used 40 vCPU-hours."]}}